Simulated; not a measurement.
{"series": "NH₃ splitting across the bonds of amorphous HfSiO₄", "what_changes": "the bond", "about": "These values are gathered from the members' own records, and the series may have further members that aren't given here. A pair of members is compared in the methods that have both. The methods disagree on it if two put it in opposite orders, each by more than any stated margin, and it's otherwise too close to tell if one is within that margin. Signs are counted likewise. A percentage is null where the mean size is within the margin. Agreement between methods doesn't show that they're right.", "quantities": [{"quantity": "the lowest top over the free gas, in eV", "methods_and_checks": ["Plane-wave PAW DFT in VASP 6.6.1, at Γ, in periodic amorphous cells with no surface, which a learned potential quenched or annealed and DFT relaxed. The learned potential PET-MAD searched the bonds, and r²SCAN+rVV10 repeated a few. The other methods are single points at its structures. A molecule H–Y splits across a bond M–X, to give M–Y and X–H. It reacts, with no second one to help it, and energies have no zero-point term. A top is a path's highest saddle, and its barrier counts from the lowest minimum found before it, inside the film. A lowest value is among the few bonds that DFT repeated, and a typical one is a mean over about three near the potential's median. Energies over the free gas include the strain of making room in a cell of fixed volume, which a surface would spare, and which can outweigh the bonds' own energies in a dense film or for a large molecule. At a metal, Y usually ends among several cations, of which M is only one and needn't be the nearest, so a film's different bonds can give much the same products. In a silicate X may have no second Si, so that the reaction there cuts no bridge between two Si. These reactions missed our thin check against measurements: the lowest energies of reaction were about 1.1 eV (530%) too low, the measured ones lay between our lowest and typical ones, and one of three orders was wrong. In small molecules all four functionals put such tops about 0.2 eV (15%) under CCSD(T)'s, so their agreement doesn't bound the error. A typical value is also unsure by about 0.2 eV (11 to 27%), from the choice of bonds. In films with a metal, a harder search moved values by up to 0.4 eV (about half their size), and a large molecule's typical ones by far more."], "members": [{"member": "Hf–O", "note": "M and X stay bonded.", "r²SCAN+rVV10": -0.29, "r²SCAN": 0.01, "rev-vdW-DF2": -0.14, "PBE0-D3(BJ)": -0.23}, {"member": "Si–O", "note": "M and X stay bonded.", "r²SCAN+rVV10": -0.09, "r²SCAN": 0.21, "rev-vdW-DF2": 0.13, "PBE0-D3(BJ)": -0.1}], "agreement": {"margin": 0.1, "all methods": {"on_each_member's_sign": {"agree": 0, "disagree": 0, "too_close_to_tell": 2}, "on_each_pair's_order": {"agree": 1, "disagree": 0}}, "r²SCAN against r²SCAN+rVV10": {"on_each_member's_sign": {"agree": 0, "disagree": 0, "too_close_to_tell": 2}, "on_each_pair's_order": {"agree": 1, "disagree": 0}, "mean_difference": 0.3, "mean_absolute_difference_as_percent_of_the_mean_size": 157.9, "mean_absolute_difference_in_changes_between_members_as_percent_of_their_mean_size": 0.0}, "rev-vdW-DF2 against r²SCAN+rVV10": {"on_each_member's_sign": {"agree": 1, "disagree": 0, "too_close_to_tell": 1}, "on_each_pair's_order": {"agree": 1, "disagree": 0}, "mean_difference": 0.185, "mean_absolute_difference_as_percent_of_the_mean_size": 97.4, "mean_absolute_difference_in_changes_between_members_as_percent_of_their_mean_size": 35.0}, "PBE0-D3(BJ) against r²SCAN+rVV10": {"on_each_member's_sign": {"agree": 1, "disagree": 0, "too_close_to_tell": 1}, "on_each_pair's_order": {"agree": 1, "disagree": 0}, "mean_difference": 0.025, "mean_absolute_difference_as_percent_of_the_mean_size": 18.4, "mean_absolute_difference_in_changes_between_members_as_percent_of_their_mean_size": 35.0}}}, {"quantity": "the barrier at the bond with the lowest top, in eV", "methods_and_checks": ["Plane-wave PAW DFT in VASP 6.6.1, at Γ, in periodic amorphous cells with no surface, which a learned potential quenched or annealed and DFT relaxed. The learned potential PET-MAD searched the bonds, and r²SCAN+rVV10 repeated a few. The other methods are single points at its structures. A molecule H–Y splits across a bond M–X, to give M–Y and X–H. It reacts, with no second one to help it, and energies have no zero-point term. A top is a path's highest saddle, and its barrier counts from the lowest minimum found before it, inside the film. A lowest value is among the few bonds that DFT repeated, and a typical one is a mean over about three near the potential's median. Energies over the free gas include the strain of making room in a cell of fixed volume, which a surface would spare, and which can outweigh the bonds' own energies in a dense film or for a large molecule. At a metal, Y usually ends among several cations, of which M is only one and needn't be the nearest, so a film's different bonds can give much the same products. In a silicate X may have no second Si, so that the reaction there cuts no bridge between two Si. These reactions missed our thin check against measurements: the lowest energies of reaction were about 1.1 eV (530%) too low, the measured ones lay between our lowest and typical ones, and one of three orders was wrong. In small molecules all four functionals put such tops about 0.2 eV (15%) under CCSD(T)'s, so their agreement doesn't bound the error. A typical value is also unsure by about 0.2 eV (11 to 27%), from the choice of bonds. In films with a metal, a harder search moved values by up to 0.4 eV (about half their size), and a large molecule's typical ones by far more."], "members": [{"member": "Hf–O", "note": "M and X stay bonded.", "r²SCAN+rVV10": 0.43, "r²SCAN": 0.43, "rev-vdW-DF2": 0.46, "PBE0-D3(BJ)": 0.47}, {"member": "Si–O", "note": "M and X stay bonded.", "r²SCAN+rVV10": 1.67, "r²SCAN": 1.68, "rev-vdW-DF2": 1.62, "PBE0-D3(BJ)": 1.68}], "agreement": {"margin": 0.1, "all methods": {"on_each_member's_sign": {"agree": 2, "disagree": 0}, "on_each_pair's_order": {"agree": 1, "disagree": 0}}, "r²SCAN against r²SCAN+rVV10": {"on_each_member's_sign": {"agree": 2, "disagree": 0}, "on_each_pair's_order": {"agree": 1, "disagree": 0}, "mean_difference": 0.005, "mean_absolute_difference_as_percent_of_the_mean_size": 0.5, "mean_absolute_difference_in_changes_between_members_as_percent_of_their_mean_size": 0.8}, "rev-vdW-DF2 against r²SCAN+rVV10": {"on_each_member's_sign": {"agree": 2, "disagree": 0}, "on_each_pair's_order": {"agree": 1, "disagree": 0}, "mean_difference": -0.01, "mean_absolute_difference_as_percent_of_the_mean_size": 3.8, "mean_absolute_difference_in_changes_between_members_as_percent_of_their_mean_size": 6.5}, "PBE0-D3(BJ) against r²SCAN+rVV10": {"on_each_member's_sign": {"agree": 2, "disagree": 0}, "on_each_pair's_order": {"agree": 1, "disagree": 0}, "mean_difference": 0.025, "mean_absolute_difference_as_percent_of_the_mean_size": 2.4, "mean_absolute_difference_in_changes_between_members_as_percent_of_their_mean_size": 2.4}}}, {"quantity": "the lowest energy of reaction, in eV", "methods_and_checks": ["Plane-wave PAW DFT in VASP 6.6.1, at Γ, in periodic amorphous cells with no surface, which a learned potential quenched or annealed and DFT relaxed. The learned potential PET-MAD searched the bonds, and r²SCAN+rVV10 repeated a few. The other methods are single points at its structures. A molecule H–Y splits across a bond M–X, to give M–Y and X–H. It reacts, with no second one to help it, and energies have no zero-point term. A top is a path's highest saddle, and its barrier counts from the lowest minimum found before it, inside the film. A lowest value is among the few bonds that DFT repeated, and a typical one is a mean over about three near the potential's median. Energies over the free gas include the strain of making room in a cell of fixed volume, which a surface would spare, and which can outweigh the bonds' own energies in a dense film or for a large molecule. At a metal, Y usually ends among several cations, of which M is only one and needn't be the nearest, so a film's different bonds can give much the same products. In a silicate X may have no second Si, so that the reaction there cuts no bridge between two Si. These reactions missed our thin check against measurements: the lowest energies of reaction were about 1.1 eV (530%) too low, the measured ones lay between our lowest and typical ones, and one of three orders was wrong. In small molecules all four functionals put such tops about 0.2 eV (15%) under CCSD(T)'s, so their agreement doesn't bound the error. A typical value is also unsure by about 0.2 eV (11 to 27%), from the choice of bonds. In films with a metal, a harder search moved values by up to 0.4 eV (about half their size), and a large molecule's typical ones by far more."], "members": [{"member": "Hf–O", "note": "M and X stay bonded.", "r²SCAN+rVV10": -1.11, "r²SCAN": -0.8, "rev-vdW-DF2": -0.84, "PBE0-D3(BJ)": -1.1}, {"member": "Si–O", "r²SCAN+rVV10": -0.66, "r²SCAN": -0.35, "rev-vdW-DF2": -0.54, "PBE0-D3(BJ)": -0.59}], "agreement": {"margin": 0.1, "all methods": {"on_each_member's_sign": {"agree": 2, "disagree": 0}, "on_each_pair's_order": {"agree": 1, "disagree": 0}}, "r²SCAN against r²SCAN+rVV10": {"on_each_member's_sign": {"agree": 2, "disagree": 0}, "on_each_pair's_order": {"agree": 1, "disagree": 0}, "mean_difference": 0.31, "mean_absolute_difference_as_percent_of_the_mean_size": 35.0, "mean_absolute_difference_in_changes_between_members_as_percent_of_their_mean_size": 0.0}, "rev-vdW-DF2 against r²SCAN+rVV10": {"on_each_member's_sign": {"agree": 2, "disagree": 0}, "on_each_pair's_order": {"agree": 1, "disagree": 0}, "mean_difference": 0.195, "mean_absolute_difference_as_percent_of_the_mean_size": 22.0, "mean_absolute_difference_in_changes_between_members_as_percent_of_their_mean_size": 33.3}, "PBE0-D3(BJ) against r²SCAN+rVV10": {"on_each_member's_sign": {"agree": 2, "disagree": 0}, "on_each_pair's_order": {"agree": 1, "disagree": 0}, "mean_difference": 0.04, "mean_absolute_difference_as_percent_of_the_mean_size": 4.5, "mean_absolute_difference_in_changes_between_members_as_percent_of_their_mean_size": 13.3}}}, {"quantity": "a typical top over the free gas, in eV", "methods_and_checks": ["Plane-wave PAW DFT in VASP 6.6.1, at Γ, in periodic amorphous cells with no surface, which a learned potential quenched or annealed and DFT relaxed. The learned potential PET-MAD searched the bonds, and r²SCAN+rVV10 repeated a few. The other methods are single points at its structures. A molecule H–Y splits across a bond M–X, to give M–Y and X–H. It reacts, with no second one to help it, and energies have no zero-point term. A top is a path's highest saddle, and its barrier counts from the lowest minimum found before it, inside the film. A lowest value is among the few bonds that DFT repeated, and a typical one is a mean over about three near the potential's median. Energies over the free gas include the strain of making room in a cell of fixed volume, which a surface would spare, and which can outweigh the bonds' own energies in a dense film or for a large molecule. At a metal, Y usually ends among several cations, of which M is only one and needn't be the nearest, so a film's different bonds can give much the same products. In a silicate X may have no second Si, so that the reaction there cuts no bridge between two Si. These reactions missed our thin check against measurements: the lowest energies of reaction were about 1.1 eV (530%) too low, the measured ones lay between our lowest and typical ones, and one of three orders was wrong. In small molecules all four functionals put such tops about 0.2 eV (15%) under CCSD(T)'s, so their agreement doesn't bound the error. A typical value is also unsure by about 0.2 eV (11 to 27%), from the choice of bonds. In films with a metal, a harder search moved values by up to 0.4 eV (about half their size), and a large molecule's typical ones by far more."], "members": [{"member": "Hf–O", "note": "It's over 3 bonds. M and X stay bonded at 3 of them.", "r²SCAN+rVV10": 1.33, "r²SCAN": 1.66, "rev-vdW-DF2": 1.45, "PBE0-D3(BJ)": 1.38}, {"member": "Si–O", "note": "It's over 3 bonds. M and X stay bonded at 1 of them. A doubt at one of them: The path's stretches weren't all joined by saddles' own descents, so it may have a further hump. A doubt at one of them: The path's own end is only 0.06 eV under its top, so the way on to the products' lowest form may pass higher.", "r²SCAN+rVV10": 1.49, "r²SCAN": 1.81, "rev-vdW-DF2": 1.58, "PBE0-D3(BJ)": 1.53}], "agreement": {"margin": 0.1, "all methods": {"on_each_member's_sign": {"agree": 2, "disagree": 0}, "on_each_pair's_order": {"agree": 1, "disagree": 0}}, "r²SCAN against r²SCAN+rVV10": {"on_each_member's_sign": {"agree": 2, "disagree": 0}, "on_each_pair's_order": {"agree": 1, "disagree": 0}, "mean_difference": 0.325, "mean_absolute_difference_as_percent_of_the_mean_size": 23.0, "mean_absolute_difference_in_changes_between_members_as_percent_of_their_mean_size": 6.2}, "rev-vdW-DF2 against r²SCAN+rVV10": {"on_each_member's_sign": {"agree": 2, "disagree": 0}, "on_each_pair's_order": {"agree": 1, "disagree": 0}, "mean_difference": 0.105, "mean_absolute_difference_as_percent_of_the_mean_size": 7.4, "mean_absolute_difference_in_changes_between_members_as_percent_of_their_mean_size": 18.7}, "PBE0-D3(BJ) against r²SCAN+rVV10": {"on_each_member's_sign": {"agree": 2, "disagree": 0}, "on_each_pair's_order": {"agree": 1, "disagree": 0}, "mean_difference": 0.045, "mean_absolute_difference_as_percent_of_the_mean_size": 3.2, "mean_absolute_difference_in_changes_between_members_as_percent_of_their_mean_size": 6.2}}}, {"quantity": "a typical energy of reaction, in eV", "methods_and_checks": ["Plane-wave PAW DFT in VASP 6.6.1, at Γ, in periodic amorphous cells with no surface, which a learned potential quenched or annealed and DFT relaxed. The learned potential PET-MAD searched the bonds, and r²SCAN+rVV10 repeated a few. The other methods are single points at its structures. A molecule H–Y splits across a bond M–X, to give M–Y and X–H. It reacts, with no second one to help it, and energies have no zero-point term. A top is a path's highest saddle, and its barrier counts from the lowest minimum found before it, inside the film. A lowest value is among the few bonds that DFT repeated, and a typical one is a mean over about three near the potential's median. Energies over the free gas include the strain of making room in a cell of fixed volume, which a surface would spare, and which can outweigh the bonds' own energies in a dense film or for a large molecule. At a metal, Y usually ends among several cations, of which M is only one and needn't be the nearest, so a film's different bonds can give much the same products. In a silicate X may have no second Si, so that the reaction there cuts no bridge between two Si. These reactions missed our thin check against measurements: the lowest energies of reaction were about 1.1 eV (530%) too low, the measured ones lay between our lowest and typical ones, and one of three orders was wrong. In small molecules all four functionals put such tops about 0.2 eV (15%) under CCSD(T)'s, so their agreement doesn't bound the error. A typical value is also unsure by about 0.2 eV (11 to 27%), from the choice of bonds. In films with a metal, a harder search moved values by up to 0.4 eV (about half their size), and a large molecule's typical ones by far more."], "members": [{"member": "Hf–O", "note": "It's over 3 bonds. M and X stay bonded at 3 of them.", "r²SCAN+rVV10": 0.76, "r²SCAN": 1.09, "rev-vdW-DF2": 0.95, "PBE0-D3(BJ)": 0.78}, {"member": "Si–O", "note": "It's over 3 bonds. M and X stay bonded at 1 of them. ", "r²SCAN+rVV10": 0.14, "r²SCAN": 0.46, "rev-vdW-DF2": 0.22, "PBE0-D3(BJ)": 0.19}], "agreement": {"margin": 0.1, "all methods": {"on_each_member's_sign": {"agree": 2, "disagree": 0}, "on_each_pair's_order": {"agree": 1, "disagree": 0}}, "r²SCAN against r²SCAN+rVV10": {"on_each_member's_sign": {"agree": 2, "disagree": 0}, "on_each_pair's_order": {"agree": 1, "disagree": 0}, "mean_difference": 0.325, "mean_absolute_difference_as_percent_of_the_mean_size": 72.2, "mean_absolute_difference_in_changes_between_members_as_percent_of_their_mean_size": 1.6}, "rev-vdW-DF2 against r²SCAN+rVV10": {"on_each_member's_sign": {"agree": 2, "disagree": 0}, "on_each_pair's_order": {"agree": 1, "disagree": 0}, "mean_difference": 0.135, "mean_absolute_difference_as_percent_of_the_mean_size": 30.0, "mean_absolute_difference_in_changes_between_members_as_percent_of_their_mean_size": 17.7}, "PBE0-D3(BJ) against r²SCAN+rVV10": {"on_each_member's_sign": {"agree": 2, "disagree": 0}, "on_each_pair's_order": {"agree": 1, "disagree": 0}, "mean_difference": 0.035, "mean_absolute_difference_as_percent_of_the_mean_size": 7.8, "mean_absolute_difference_in_changes_between_members_as_percent_of_their_mean_size": 4.8}}}]}